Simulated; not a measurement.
{"formula": "C2H6KN4O4P", "space_group": "Fdd2", "property": "effective masses", "method": {"name": "r²SCAN+rVV10 without spin–orbit coupling or phonons, as the bare bands' conductivity masses, averaged over each edge's carriers at 300 K", "program": "The DFT code and BoltzTraP2 26.3.1"}, "notes": ["A carrier's mass is the harmonic mean over directions.", "The distance to the next band is the least at one k-point, among the states within 0.1 eV of the edge.", "A density-of-states mass gives the effective density of states at 300 K, and can lie under the conductivity mass where a band isn't parabolic.", "Values are capped at 50 mₑ. A heavier mass is only rough, and the interpolation's noise can make it far too light.", "Coordinates of k are in the reciprocal axes of the conventional cell.", "The remaining notes are on the crystal's structure and ground state.", "The gap in r²SCAN+rVV10 is typically 20 to 30% too narrow, by our tests."], "caution": "Some of these results are doubtful; see the notes after them.", "values": {"electron_mass_mₑ": 10, "electron_masses_by_direction_mₑ": {"along a": 5.9, "along b": 9.9, "along c": "over 50"}, "electron_density_of_states_mass_mₑ": 17, "effective_density_of_conduction_states_at_300_K_per_cm3": 1.8e+21, "conduction_bottom_at": "zone-boundary point k = (0.5, 0.5, 0.5)", "distance_to_the_next_conduction_band_eV": 0.0, "hole_mass_mₑ": 18, "hole_masses_by_direction_mₑ": {"along c": 17, "along a": 18, "along b": 21}, "hole_density_of_states_mass_mₑ": 15, "effective_density_of_valence_states_at_300_K_per_cm3": 1.5e+21, "valence_top_at": "near k = (0, 0, 0.67)", "distance_to_the_next_valence_band_eV": 0.0}, "structure": {"cell": {"a": 10.336, "b": 12.542, "c": 10.842}, "sites": [["K", "8a", 0, 0, -0.0043], ["C", "16b", 0.0821, 0.1377, 0.7138], ["P", "8a", 0, 0, 0.3133], ["O", "16b", 0.0178, 0.3607, 0.28], ["O", "16b", 0.032, 0.1003, 0.245], ["N", "16b", 0.0981, 0.2987, 0.9497], ["N", "16b", 0.1219, 0.2288, 0.6562], ["H", "16b", 0.0281, 0.2941, 0.8848], ["H", "16b", 0.0669, 0.2939, 0.679], ["H", "16b", 0.1132, 0.4796, 0.2327]], "relaxed_in": "r²SCAN+rVV10", "starting_structure": "a calculated one from the Materials Project"}, "ground_state": {"method": "r²SCAN+rVV10", "program": "dft", "energy_above_hull_meV_per_atom": 30, "magnetic_order": "none"}, "notes_on_the_results": {"notes": ["Electrons, whose edge lies at the zone-boundary point k = (0.5, 0.5, 0.5): 5.88 mₑ along a, 9.89 along b and 54 along c, with a harmonic mean of 10.4. Their density-of-states mass, with all bands and valleys, is 17.3 mₑ. At the edge's own wavevector, the next band lies 0.28 eV higher. Among the states within 0.1 eV of the edge, that vertical distance falls to zero."], "on_the_method": {"known_error": "We have no test on bands as narrow as its electrons' and holes', whose masses depend strongly on the functional, and whose real carriers often hop as small polarons."}}, "run_times": {"this_property": ["r²SCAN+rVV10 single point with band energies, 5 runs (36 atoms, 3×3×3 k-mesh): from 13 s (bands at 42 k-points) to 47 s (bands at 320 k-points) on 16 vCPUs (AMD EPYC), summing to 2.9 min.", "r²SCAN+rVV10 single point with band energies (36 atoms, 3×3×3 k-mesh, bands at 1 k-point): 15 s on 4 vCPUs (AMD EPYC).", "BoltzTraP2, band interpolation and Boltzmann transport (36 atoms, 8 bands, 359 irreducible k-points): 5 s on 4 vCPUs (Intel Xeon).", "Together these used 47 vCPU-minutes."]}}